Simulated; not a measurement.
{"formula": "BaRuO4Br", "space_group": "C2/m", "property": "refractive index and optical absorption", "method": {"name": "r²SCAN by independent particles, moved to HSE06's gap, without excitons, local fields, phonons or spin–orbit coupling", "program": "dft", "known_error": "We have no test on magnets, and in our tests on 54 other crystals with direct gaps over 1.2 eV, it missed the refractive index measured below the gap by 3% on average."}, "notes": ["The onsets share the error of HSE06's gap. In our one test on a magnet of a 4d or 5d metal HSE06's gap was about 2 eV wider than the measured one, and in 44 magnetic insulators of 3d metals it missed by 0.7 eV on average.", "The remaining notes are on the crystal's structure and ground state.", "r²SCAN can choose the wrong magnetic order, or give one to a crystal that really has none."], "caution": "Some of these results are doubtful; see the notes after them.", "structure": {"cell": {"a": 11.235, "b": 8.019, "c": 7.469, "beta": 100.97}, "sites": [["Ba", "4i", 0.2202, 0, 0.1407], ["Ru", "4i", 0.373, 0, 0.7427], ["Br", "4i", 0.0419, 0, 0.7549], ["O", "4i", 0.2966, 0, 0.5221], ["O", "4i", 0.4725, 0, 0.2253], ["O", "8j", 0.1717, 0.3303, 0.1398]], "relaxed_in": "r²SCAN", "starting_structure": "a calculated one from the Alexandria database"}, "values": {"refractive_index_at_long_wavelengths": 2.12, "electronic_permittivity": 4.5, "refractive_index_at_589_nm": 1.83, "refractive_index_at_589_nm_by_polarisation": {"along b": 1.69, "at 5° from a": 1.75, "nearly perpendicular to the ab plane": 2.06}, "birefringence_at_long_wavelengths": 0.11, "birefringence_at_589_nm": 0.371, "abbe_number": null, "onset_of_direct_absorption_at_1_per_μm_eV": 0.99, "onset_above_band_gap_eV": 0.09, "onset_of_direct_absorption_at_10_per_μm_eV": 1.56, "direct_absorption_at_589_nm_per_μm": 8.6, "efficiency_of_an_ideal_solar_cell_0.5_μm_thick_by_direct_absorption_percent": 22.6}, "ground_state": {"method": "r²SCAN", "program": "dft", "energy_above_hull_meV_per_atom": 95, "magnetic_order": "antiferromagnetic"}, "notes_on_the_results": {"notes": ["Every transition is moved up by 0.63 eV, which makes the least direct gap 0.93 eV, as in HSE06. The band gap in HSE06 is 0.90 eV, and without phonons nothing is absorbed between the two.", "The transition across r²SCAN's least direct gap is forbidden or nearly so: its Kane energy 2|p|²/m is under 0.01 eV. No transition at that point up to 3.0 eV higher has a mean Kane energy of 1 eV.", "Some polarisation reaches 1 per μm at 0.93 eV, and at 1.04 eV all of them do, a spread of 0.11 eV. The first polarisation lies perpendicular to the ab plane and the last along b, 90° apart.", "Up to 8 eV, the mean ε₂, smoothed by 0.1 eV, has 8 peaks, of which the lowest in energy and the most prominent are 0.40 at 1.1 eV, 2.9 at 1.8 eV, 4.9 at 4.0 eV and 3.9 at 6.9 eV.", "Light of 589 nm lies above the direct gap, so the index there is the real part of a complex one, which we haven't tested and which can change fast with the wavelength. The mean index rises by 0.2657 from 656 to 486 nm, for an Abbe number of 3.1, which doesn't count, since the crystal absorbs at or near those wavelengths.", "Sunlight (AM1.5G) offers 52.1 mA/cm² above the band gap of 0.90 eV, of which a film 500 nm thick on a mirror, with no reflection at its front, absorbs 40.8. With only the radiative loss of a perfect absorber with that gap, a film's efficiency would be 22.6%. That is as uncertain as the absorption near the edge.", "The shift exceeds the gap that it corrects, so the strength of the absorption near the edge is uncertain. Where that absorption is strong, the index is uncertain too, even at long wavelengths. In a magnet one shift for all transitions is crude, and those within an ion's own shell, which colour many such crystals, are missing.", "The remaining notes are on the crystal's structure and ground state.", "Without a U, the gap in r²SCAN of a compound with moments on an open d shell can be several times too narrow.", "The ground state leaves out spin–orbit coupling, which is strong on Ru, and can change or remove the moments, and with them the order and any gap."]}, "run_times": {"this_property": ["HSE06 single point with band energies, 3 runs (28 atoms, 12 k-points, spin-polarised): from 63 s (bands at 7 k-points) to 81 s (bands at 5 k-points) on 32 vCPUs (Intel Xeon), summing to 3.5 min.", "PBEsol+U single point, 4 runs (28 atoms, 4 k-points, spin-polarised): 14 to 19 s each on 4 vCPUs (Intel Xeon), summing to 66 s.", "PBEsol+U search for the lowest filling of the orbitals (28 atoms, 4 k-points, spin-polarised, light settings): 3.1 min on 4 vCPUs (Intel Xeon).", "r²SCAN single point with independent-particle optics (28 atoms, 72 k-points, 36-point k-mesh for the optics, 276 bands, k·p interpolation between the k-points, spin-polarised): 2.4 min on 16 vCPUs (Intel Xeon).", "r²SCAN single point with independent-particle optics (28 atoms, 72 k-points, 1 k-point for the optics, 75 empty bands, spin-polarised): 57 s on 16 vCPUs (Intel Xeon).", "Together these used 3.1 vCPU-hours."]}}